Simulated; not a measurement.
{"step": "CH2C* → CH2* + C*", "face": "Cu(111)", "about": "Part of a network of reactions for the thermal atomic layer deposition of Cu on itself. The slab was cut from the crystal at rev-vdW-DF2's lattice (a = 3.608 Å), and is 6.2 Å thick, with its lowest 50% of atoms held. In rev-vdW-DF2's tests of this slab with Cl, CO and an adatom, a finer k-mesh than the energies' moved an energy of adsorption by up to 0.02 eV (1.4%), a wider cell (where the site was the same) by 0.03 eV (2.2%), and more held layers by 0.04 eV (3.0%), where the percentages are of those energies' mean size.", "method": "Plane-wave PAW DFT in our DFT code. rev-vdW-DF2 made the structures and vibrations, from starts that learned potentials proposed, and r²SCAN+rVV10, optB88-vdW and RPBE are single points on those structures. optB88-vdW is close kin to rev-vdW-DF2, so their agreement shows little, and RPBE has no dispersion, so it binds large fragments too weakly. A star marks what is adsorbed. Each fragment is alone in its cell on a clean face, where a film that grows is crowded and rough. Energies are electronic, with no zero-point energy unless they say so. The slab is Cu64, with its lowest 32 atoms held, in a cell of 0.90 nm² by 22.5 Å, with a dipole correction. Its k-mesh is 2×2 shifted for structures and 4×4 shifted for energies, which are extrapolated from a Gaussian smearing of 0.2 eV. Each energy had a search for lower electronic states. rev-vdW-DF2's also tested for a magnet, and the other methods have spin only where it found one. Wavenumbers are with the slab held still, so by the reduced mass the stretch of a bond to one of its atoms is too low, by up to about half where that atom is much the lighter. Reactants and products are each at their lowest found, and apart, from runs that aren't among those timed here. Atoms count as bonded within 1.22 times the sum of their covalent radii plus 0.1 Å, and hollows of different stacking aren't told apart.", "search": "The learned potential PET-MAD began 18 scans and 40 guesses with the bonds half made, and refined the lowest, which it also tried at 24 other places. Another learned potential climbed from 32 copies of the lowest tops. DFT tried 3 of the lowest paths, and a lower one may exist. Moves between sites and conformers are taken to be faster than the step. One calculator jumped between all these structures, which is the likely cause of any warning on its trajectory's energy.", "known_errors": ["Against 15 barriers of small molecules on Ru, Rh, Ir and NiAl, derived from measurements (three are those of functionals that match molecular beams, one of them RPBE), the mean absolute error was 0.41 eV (46% of the mean size) in rev-vdW-DF2, 0.50 (55%) in r²SCAN+rVV10, 0.35 (39%) in optB88-vdW and 0.16 (18%) in RPBE. On average rev-vdW-DF2 put the 7 from the gas 0.56 eV (77%) too low, the 5 splittings on the surface 0.29 eV (31%) too low and the 3 recombinations 0.28 eV (22%) too high. In rev-vdW-DF2, 29 differences between them of over 0.2 eV (0.87 on average) were 58% off, and 86% had the right sign. So rev-vdW-DF2 missed our pass mark (0.2 eV and 25%, with differences under 50% off and 85% right in sign). RPBE met it. Trends between faces are barely tested. No measured case had a halogen, a precursor or a large ligand, or was on Mo or a silicide.", "A random 162 steps were searched again on PET-MAD alone, about three times as hard and from another seed. In rev-vdW-DF2 its top was over 0.1 eV lower (about 14% of a typical barrier) in 24, and that much higher in 11. Only 10 of the lower ones were converged saddles that lead to the products, and those were at most 0.5 eV lower.", "As a test of the program alone, VASP made r²SCAN+rVV10 single points on the same structures for 1099 steps of smaller fragments without spin. Its barriers differed from our DFT code's by a mean 0.004 eV (0.6% of their mean size), and by at most 0.03."], "outcome": "The top is a saddle that was converged on DFT's forces, with a negative curvature along its mode. DFT relaxations from its two sides gave the structures before and after it. Those could stop at 0.05 eV/Å, so either may be a shelf and no true minimum.", "top_above_the_reactants_eV": {"rev-vdW-DF2": 2.58, "r²SCAN+rVV10": 2.49, "optB88-vdW": 2.66, "RPBE": 2.77, "range": "0.28 eV, 11% of their mean size (0.17 eV without RPBE)"}, "reaction_energy_eV": {"rev-vdW-DF2": 2.36, "r²SCAN+rVV10": 2.2, "optB88-vdW": 2.44, "RPBE": 2.54, "range": "0.34 eV, 14% of their mean size (0.24 eV without RPBE)", "signs": "agree"}, "rates": {"about": "By transition-state theory, at kT/h over the highest in free energy of the top and the two sides, with no tunnelling, diffusion or count of equivalent paths. Where two fragments meet, a constant is per site, and is to be multiplied by both coverages. The adsorbate's atoms vibrate harmonically on a rigid slab, with imaginary modes and those under 50 cm⁻¹ raised to that, which understates the entropy of what is loosely bound.", "°C": [200, 300, 400], "forward": {"rev-vdW-DF2_zero_point_change_to_the_top_eV": -0.08, "rev-vdW-DF2_prefactor_over_the_top_at_300_°C_per_s": "1.5e+12", "log10_rate_constant_per_s": {"rev-vdW-DF2": [-14.5, -9.8, -6.5], "r²SCAN+rVV10": [-13.5, -9.0, -5.8], "optB88-vdW": [-15.3, -10.4, -7.1], "RPBE": [-16.4, -11.4, -7.9], "range": [2.9, 2.4, 2.1], "range_without_RPBE": [1.8, 1.4, 1.3]}}, "backward": {"rev-vdW-DF2_zero_point_change_to_the_top_eV": 0.01, "rev-vdW-DF2_prefactor_over_the_top_at_300_°C_per_s": "3.9e+12", "log10_rate_constant_per_s": {"rev-vdW-DF2": [10.2, 10.6, 10.9], "r²SCAN+rVV10": [9.4, 9.9, 10.3], "optB88-vdW": [10.2, 10.6, 10.9], "RPBE": [10.0, 10.5, 10.8], "range": [0.8, 0.7, 0.6], "range_without_RPBE": [0.8, 0.7, 0.6]}}}, "in_rev-vdW-DF2": {"apart": {"CH2C*": "C to 3 Cu", "CH2*": "C to 3 Cu", "C*": "C to 3 Cu"}, "along_the_path": {"before": {"eV_against_the_top_on_the_structures_mesh": -2.68, "parting_C1–C2_Å": 1.35, "bonded": "C to 3 Cu"}, "top": {"eV_against_the_top_on_the_structures_mesh": 0.0, "parting_C1–C2_Å": 2.38, "bonded": "C to 3 Cu (×2)"}, "after": {"eV_against_the_top_on_the_structures_mesh": -0.27, "parting_C1–C2_Å": 3.4, "bonded": "C to 4 Cu; C to 3 Cu"}}, "at_the_top": {"bonds_to_the_slab_Å": {"C1–Cu(s)": [1.86, 1.86, 1.9], "C2–Cu(s)": [2.0, 2.08, 2.14]}, "own_bonds_Å": {"C2–H3": 1.1, "C2–H4": 1.11}, "bader_charge_e": -0.91, "bader_charges_e": {"C1": -0.57, "C2": -0.47, "H3": 0.07, "H4": 0.05}, "work_function_eV": {"clean": 5.02, "with_it": 4.95}, "d_band_centre_of_the_bonded_atoms_when_clean_eV": -2.44, "largest_move_of_a_slab_atom_Å": 0.16, "wavenumbers_cm-1": "22i 210 352 422 452 465 497 598 758 1326 2890 2985", "structure_Å": "C1 0.00 0.00 1.10; C2 -2.34 0.14 1.50; H3 -2.56 0.87 2.29; H4 -2.12 -0.81 2.02; Cu(s) -1.21 0.95 0.06; Cu(s) 0.10 -1.52 0.04; Cu(s) 1.37 0.86 0.11; Cu(s) -3.76 0.78 0.12; Cu(s) -2.51 -1.42 0.05"}}, "run_times": ["a search for a fragment's poses with the learned potential PET-MAD (68 atoms): 194 s on 16 vCPUs (Intel Xeon).", "a search for a step's saddles with the learned potential PET-MAD (68 atoms): 361 s on 16 vCPUs (AMD EPYC).", "rev-vdW-DF2 search for a saddle and its ends in our DFT code, with the learned potential PET-MAD choosing the steps (68 atoms): 784 s on 16 vCPUs (AMD EPYC).", "rev-vdW-DF2 relaxation of a slab in our DFT code (64 atoms): 33 s on 16 vCPUs (AMD EPYC).", "rev-vdW-DF2 single point on a slab in our DFT code, with a search for lower electronic states, 3 runs (64 to 68 atoms): 61 to 366 s each on 16 vCPUs (AMD EPYC, Intel Xeon).", "r²SCAN+rVV10 single point on a slab in our DFT code, with a search for lower electronic states, 2 runs (64 to 68 atoms): 156 to 182 s each on 16 vCPUs (AMD EPYC).", "optB88-vdW single point on a slab in our DFT code, with a search for lower electronic states, 2 runs (64 to 68 atoms): 51 to 119 s each on 16 vCPUs (AMD EPYC, Intel Xeon).", "RPBE single point on a slab in our DFT code, with a search for lower electronic states, 2 runs (64 to 68 atoms): 42 to 81 s each on 16 vCPUs (AMD EPYC).", "searches for saddles and their ends with a learned potential, and not DFT (68 atoms): 6 s on one shared H100.", "rev-vdW-DF2 force constants of an adsorbate by finite differences in our DFT code (68 atoms): 265 s on 16 vCPUs (AMD EPYC)."]}